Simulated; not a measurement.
{"formula": "CuZn2IrO6", "space_group": "P2_1/c", "property": "band gap", "method": {"name": "HSE06, without phonons or spin–orbit coupling", "program": "dft", "known_error": "In our one test on a magnet of a 4d or 5d metal HSE06's gap was about 2 eV wider than the measured one, and in 44 magnetic insulators of 3d metals it missed by 0.7 eV on average."}, "notes": ["Whether the gap is direct is judged in the zone of the magnetic cell, which is twice as large as the crystal's primitive cell and folds its bands.", "HSE06 with spin–orbit coupling isn't set up here for magnets.", "Spin–orbit coupling, which is left out, may change this gap.", "An atomic sphere holds only a third to three quarters of a 4d or 5d ion's spin.", "The remaining notes are on the crystal's structure and ground state.", "r²SCAN binds monovalent Cu in oxides too weakly against divalent Cu and the metal, by about 0.1 eV for each Cu atom in our test against measurement. So it makes Cu₂O unstable against CuO and Cu, though the real one is stable.", "The ground state's band edges weren't searched for again with spin–orbit coupling, so its gap with that may be too wide. The ground state's two gaps alone don't show whether spin–orbit coupling has inverted the bands.", "The magnetic orders were compared without spin–orbit coupling, which is strong on Ir, and can change which is lowest.", "r²SCAN can choose the wrong magnetic order, or give one to a crystal that really has none."], "caution": "Some of these results are doubtful; see the notes after them.", "values": {"band_gap_eV": 1.23, "gap_type": "direct", "least_direct_gap_eV": 1.23, "band_gap_with_spin_orbit_eV": null, "sizes_of_the_largest_moments_within_atomic_spheres_μB": {"Ir": 0.82, "O": 0.24}}, "structure": {"cell": {"a": 4.85, "b": 4.964, "c": 10.036, "beta": 120.01}, "sites": [["Cu", "2a", 0, 0, 0], ["Zn", "4e", 0.2643, 0.0432, 0.7375], ["Ir", "2d", 0.5, 0, 0.5], ["O", "4e", 0.1508, 0.1126, 0.3074], ["O", "4e", 0.2403, 0.6968, 0.0614], ["O", "4e", 0.3946, 0.2005, 0.1056]], "relaxed_in": "r²SCAN", "starting_structure": "a calculated one from the Alexandria database"}, "ground_state": {"method": "r²SCAN", "program": "dft", "energy_above_hull_meV_per_atom": 66, "band_gap_eV": 0.19, "band_gap_with_spin_orbit_eV": 0.12, "magnetic_order": "antiferromagnetic"}, "notes_on_the_results": {"notes": ["HSE06 can hold up moments and open a false gap in a compound of a 4d or 5d metal that is really a metal, as many ruthenates and molybdates are."]}, "run_times": {"this_property": ["HSE06 single point with band energies, 2 runs (40 atoms, 20 k-points, bands at 9 k-points, spin-polarised): 91 s to 2.4 min each on 32 vCPUs (AMD EPYC)."]}}